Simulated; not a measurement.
{"title": "Ligand's substitution by a radical, on hydroxylated rutile SnO₂(110), with 4.7 terminal OH and 4.7 bridging OH per nm²: first Sn(NMe₂)₄ binds at O–H and loses NMe₂ as HNMe₂; and in this step the radical OH replaces the grafted group's NMe₂, which leaves as a radical", "sort": "ligand's substitution by a radical", "process": "Steps of this sort occur in a plasma's half-cycle of atomic layer deposition. These molecules and this surface are one of many combinations that were calculated for comparison, and need not be a working process.", "equation": "O–Sn(NMe₂)₃* + OH → O–Sn(NMe₂)₂(OH)* + NMe₂", "notation": "A star marks what is bound to the surface. The atoms before a grafted atom count the surface's hydrogens that its ligands have taken, and it may be bonded to more. NMe₂ is dimethylamido.", "surface": "hydroxylated rutile SnO₂(110), with 4.7 terminal OH and 4.7 bridging OH per nm², carrying the product of O–H* + Sn(NMe₂)₄ → O–Sn(NMe₂)₃* + HNMe₂. Its Sn atom is bonded to one O and one OH of the face's own", "molecules": ["Sn(NMe₂)₄, tetrakis(dimethylamido)tin (TDMASn)", "OH, hydroxyl radical"], "series": [{"series": "on several surfaces: first Sn(NMe₂)₄ binds at X–H and loses NMe₂ as HNMe₂; and in this step the radical OH replaces the grafted group's NMe₂, which leaves as a radical", "what_changes": "the surface", "here": "hydroxylated rutile SnO₂(110), with 4.7 terminal OH and 4.7 bridging OH per nm²"}, {"series": "on hydroxylated rutile SnO₂(110), with 4.7 terminal OH and 4.7 bridging OH per nm²: first Sn(NMe₂)₄ binds at O–H and loses NMe₂ as HNMe₂; and in this step the radical R replaces the grafted group's NMe₂, which leaves as a radical", "what_changes": "the radical R", "here": "OH"}], "method": {"slab": "The slab was cut from the bulk crystal, with 4 trilayers, of which the lowest 2 are held. Water was split on it, at places that were sought with the learned potential PET-MAD and ranked in r²SCAN+rVV10. Its back has the same ending, which is held too. The cell has r²SCAN+rVV10's own lattice constants. Binding on this face changes with the number of layers. On the bare slab, split water is bound about 0.1 eV (6%) more weakly than with five or six. For this record DFT relaxed all but the 90 held atoms of the slab's 207 (Sn₄₉C₆H₄₁N₃O₁₀₈), in a periodic cell of 11.71 by 11.71 Å at 70° (1.29 nm²) that is 32.5 Å high.", "dft": "Plane-wave PAW DFT in our DFT code, with a cutoff of 540 eV (around which the plane waves fade out), the Γ point alone, Gaussian smearing of 0.01 eV and a dipole correction. Each gas is one molecule in a box, at the same cutoff. Structures were converged on r²SCAN+rVV10's own forces, to 0.03 eV/Å unless a doubt says otherwise, by our optimiser, in which a learned potential only chooses the next point. Each energy is then a single point with a search for lower electronic states, magnetic ones included. The values in HSE06-D3(BJ), rev-vdW-DF2 and RPBE are such single points on r²SCAN+rVV10's structures, and not those methods' own minima or saddles. RPBE has no dispersion term, so can put a state that dispersion binds, as it does a large adsorbed molecule, far too high.", "search": "Paths were searched with the potential PET-MAD (PET-MAD-S 1.6, learned from r²SCAN without spin), with D3(BJ) added. From 3 choices of reacting atoms it relaxed 224 poses with the bonds half made, tried to climb from 34 of them to saddles, and drove the bonds from 52 other starts, and found 1 path. One of the lowest paths was then tried in DFT. A path, or another reaction altogether, may exist.", "zero_point_terms": "They are harmonic, from the vibrations of 17 atoms at and around the reacting bonds, with all the others held. Each is for r²SCAN+rVV10's own states, and needn't suit a method whose value is between others.", "warnings": "The optimiser's points go through the program's interface for dynamics, which can warn of a trajectory's energy whenever the search jumps to an unrelated structure. A real change of electronic state at a given structure shows against its single point, and is then listed as a doubt."}, "known_errors": ["This sort of step hasn't been checked against measurements. Where 17 of our saddles' energies from the gas were set against experiments, mostly for small molecules on silicon and metals, r²SCAN+rVV10 was off by 0.38 eV on average (70% of their mean size), and too low in 16. On the same structures the error was 0.30 eV (55%) in rev-vdW-DF2, 0.28 eV (51%) in RPBE.", "In 97 random steps of this kind, searched with one potential, a second search with twice the tries found a path more than 0.1 eV lower, or one with no barrier, in 16, where barriers averaged 0.9 eV. Three slower ones hadn't ended, and neither search can find a mechanism that wasn't among its routes.", "On our structures, mostly of non-metals, VASP's single points repeated 133 of r²SCAN+rVV10's barriers to 0.008 eV on average (1% of their mean size), and 159 reaction energies to 0.012 eV (1%). A finer k-mesh moved such values by under 0.01 eV on average (under 1%), and by 0.17 eV at most.", "Energies are electronic ones, extrapolated to no smearing, with no zero-point, thermal or entropy terms and no spin–orbit coupling. They hold for this slab and coverage, and the slab's size wasn't varied for this case."], "doubts": ["Some of these results are doubtful; see the notes after them."], "reacting_bonds": {"where_the_product's_search_began": "at the grafted Sn", "bonds_to_form": ["Sn180–O208"], "bonds_to_break": ["Sn180–N200"]}, "outcome": "No path for this step was found, so the barrier is unknown. One search ended thus: “The path has a hump, at which no saddle was found.” The product is the lowest that a separate search with the potential found, relaxed by DFT.", "values": [{"quantity": "barrier", "definition": "No path was found.", "eV": null}, {"quantity": "reaction energy", "definition": "The energy of the products apart less that of the reactants apart. It's negative where the step releases energy.", "eV": {"r²SCAN+rVV10": -1.64, "HSE06-D3(BJ)": -1.56, "rev-vdW-DF2": -1.63, "RPBE": -2.01}, "agreement": "The slab's 3 methods with dispersion agree on the sign, and span 0.08 eV, or 5% of r²SCAN+rVV10's value. RPBE, without dispersion, has the same sign as r²SCAN+rVV10.", "zero_point_term_to_add_eV": {"r²SCAN+rVV10": 0.03}}], "states": {"about": "All of these are r²SCAN+rVV10's, unless a key names another method. An atom's number is its place in the cell, and a bonded neighbour is any atom within about 1.3 times the sum of the covalent radii, which at a saddle can be a mere contact. Stiff vibrations are the harmonic ones above 1300 cm⁻¹, of the atoms around the reacting bonds alone. Atoms' moments are Hirshfeld's. A slab's gap and edges are those of the whole thin slab at its k-points, surface states and underside included, so they aren't the material's own. Where a molecule has no bound empty level, its LUMO is a state of its box. The dipole is the whole cell's, and is positive where its positive end is on top.", "in_order": [{"state": "the surface before the step", "is": "a minimum", "lengths_Å": {"Sn180–N200": 2.03}, "bonded_neighbours_Å": {"Sn180": "N200 2.03, N191 2.07, N182 2.10, O161 2.09, O173 2.22", "N200": "C199 1.45, C201 1.45, Sn180 2.03"}, "bader_charges_e": {"Sn180": 2.29, "N200": -1.24}, "gap_eV": {"r²SCAN+rVV10": 0.05, "HSE06-D3(BJ)": 0.6}, "band_edges_from_the_vacuum_eV": {"HSE06-D3(BJ)": {"highest_filled": -5.28, "lowest_empty": -4.68}}, "dipole_e_Å": 0.39}, {"state": "the arriving gas", "is": "a molecule of HO", "stiff_vibrations_per_cm": [3717], "bonded_neighbours_Å": {"O208": "H209 0.97"}, "bader_charges_e": {"O208": -0.56}, "moments_muB": {"molecule": 1.0, "O208": 0.96}, "homo_lumo_gap_eV": {"r²SCAN+rVV10": 2.34, "HSE06-D3(BJ)": 4.1}}, {"state": "the surface after the step", "is": "a minimum", "lengths_Å": {"Sn180–O208": 1.99}, "stiff_vibrations_per_cm": [3259, 3622], "bonded_neighbours_Å": {"Sn180": "O208 1.99, O161 2.08, O173 2.26, N191 2.06, N182 2.09", "O208": "H209 0.99, Sn180 1.99"}, "bader_charges_e": {"Sn180": 2.32, "O208": -1.26}, "gap_eV": {"r²SCAN+rVV10": 0.15, "HSE06-D3(BJ)": 0.88}, "band_edges_from_the_vacuum_eV": {"r²SCAN+rVV10": {"highest_filled": -5.1, "lowest_empty": -4.95}, "HSE06-D3(BJ)": {"highest_filled": -5.71, "lowest_empty": -4.83}}, "dipole_e_Å": 0.18}, {"state": "the leaving gas", "is": "a molecule of C₂H₆N", "bonded_neighbours_Å": {"N200": "C201 1.43, C199 1.43"}, "bader_charges_e": {"N200": -0.78}, "moments_muB": {"molecule": 1.0, "N200": 0.74}, "homo_lumo_gap_eV": {"r²SCAN+rVV10": 3.26, "HSE06-D3(BJ)": 4.39}}]}, "structures": {"about": "Positions in Å of the reacting groups and the atoms that hold them, with the vacuum along +z. The slab is periodic in its plane, so two bonded atoms may be printed a cell apart. The minima and saddles are r²SCAN+rVV10's.", "the surface before the step": "O161 4.11 10.94 19.82; O173 5.38 8.46 20.52; Sn180 4.73 10.23 21.69; N182 6.70 10.05 22.37; N191 4.19 12.01 22.60; C199 3.49 7.93 23.22; N200 3.20 9.10 22.41; C201 1.97 9.75 22.83; H202 4.40 7.43 22.88; H203 2.67 7.20 23.14; H204 3.61 8.17 24.28; H205 1.79 10.65 22.24; H206 1.98 10.03 23.89; H207 1.13 9.07 22.67", "the surface after the step": "O161 4.11 10.91 19.79; O173 5.55 8.39 20.51; Sn180 4.56 10.08 21.64; N182 6.51 10.10 22.40; N191 3.69 11.57 22.75; O208 3.04 8.81 21.84; H209 3.22 7.91 21.46"}, "notes_on_the_results": {"doubts": ["The prepared surface is metastable. In r²SCAN+rVV10 the step before also gave a product 0.53 eV lower, in which a further proton or ligand had moved.", "One of the potential's lowest adsorbed complexes reacted as DFT relaxed it, by this step or another, so there may be a way with no barrier, or a deeper well before the saddle."]}, "run_times": ["search for the lowest product with the learned potential PET-MAD and D3(BJ), 2 runs (209 to 217 atoms): 1,115 to 1,504 s each on 16 vCPUs (AMD EPYC).", "first guesses at the step's saddles with the learned potential PET-MAD and D3(BJ) (217 atoms): 1,012 s on 16 vCPUs (AMD EPYC).", "relaxations with a learned potential, and not DFT (207 atoms): 61 s on one shared H100.", "checks of the proposed structures with the learned potential PET-MAD and D3(BJ) (217 atoms): 78 s on 8 vCPUs (Intel Xeon).", "r²SCAN+rVV10 relaxation in our DFT code, with the learned potential PET-MAD choosing the steps, 10 runs (180 to 209 atoms): 51 to 1,418 s each on 16 vCPUs (AMD EPYC, Intel Xeon).", "r²SCAN+rVV10 single point in our DFT code, with a search for lower electronic states, 10 runs (180 to 209 atoms): 71 to 468 s each on 16 vCPUs (AMD EPYC).", "r²SCAN+rVV10 relaxation of a molecule in our DFT code, with the learned potential PET-MAD choosing the steps (37 atoms): 37 s on 16 vCPUs (AMD EPYC).", "r²SCAN+rVV10 single point of a molecule in our DFT code, with a search for lower electronic states (37 atoms): 30 s on 16 vCPUs (AMD EPYC).", "search for the step's paths with the learned potential PET-MAD and D3(BJ) (209 atoms): 14,036 s on 16 vCPUs (Intel Xeon).", "r²SCAN+rVV10 relaxation of a molecule in our DFT code, with the learned potential PET-MAD choosing the steps, 2 runs (2 to 9 atoms): 30 to 124 s each on 8 vCPUs (AMD EPYC).", "r²SCAN+rVV10 single point of a molecule in our DFT code, with a search for lower electronic states, 2 runs (2 to 9 atoms): 20 to 46 s each on 8 vCPUs (AMD EPYC).", "r²SCAN+rVV10 search for saddles and their ends in our DFT code, with the learned potential PET-MAD choosing the steps, 2 runs (209 atoms): 17,560 to 19,350 s each on 16 vCPUs (AMD EPYC, Intel Xeon).", "rev-vdW-DF2 single point of a molecule in our DFT code, with a search for lower electronic states, 2 runs (2 to 9 atoms): 20 to 29 s each on 8 vCPUs (AMD EPYC).", "RPBE single point of a molecule in our DFT code, with a search for lower electronic states, 2 runs (2 to 9 atoms): 9 to 18 s each on 8 vCPUs (AMD EPYC).", "HSE06-D3(BJ) single point of a molecule in our DFT code, with a search for lower electronic states, 2 runs (2 to 9 atoms): 11 to 22 s each on 8 vCPUs (AMD EPYC).", "rev-vdW-DF2 single point in our DFT code, with a search for lower electronic states, 2 runs (200 to 207 atoms): 296 to 312 s each on 16 vCPUs (AMD EPYC, Intel Xeon).", "RPBE single point in our DFT code, with a search for lower electronic states, 2 runs (200 to 207 atoms): 145 to 437 s each on 16 vCPUs (AMD EPYC, Intel Xeon).", "HSE06-D3(BJ) single point in our DFT code, with a search for lower electronic states (207 atoms): 26 s on one H200.", "HSE06-D3(BJ) single point in our DFT code, with a search for lower electronic states (200 atoms): 26 s on one H100.", "r²SCAN+rVV10 force constants by finite differences in our DFT code, 2 runs (200 to 207 atoms): 775 to 1,086 s each on 16 vCPUs (AMD EPYC).", "r²SCAN+rVV10 force constants by finite differences in our DFT code, 2 runs (2 to 9 atoms): 64 to 318 s each on 8 vCPUs (AMD EPYC)."]}